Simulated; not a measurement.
{"formula": "Ag2SbSeS2", "space_group": "Cmc2_1", "property": "Mössbauer parameters", "of": {"nucleus": "121Sb"}, "method": {"name": "r²SCAN+rVV10", "program": "dft", "known_error": "In our tests its isomer shifts missed 16 measured ones by 0.5 mm/s on average, and its quadrupole couplings missed 83 measured ones of various elements, three of them Sb's, by 10% in the median."}, "notes": ["The parameters are for atoms at rest. Velocities are for the γ ray of 37.13 keV. The coupling is eQVzz, for the ground level's tabulated quadrupole moment Q of −543 mb (Stone, IAEA, INDC(NDS)-0833, 2021).", "The isomer shift is against InSb, from the density at the nucleus by a straight line that is fitted to the measured shifts of 16 sites. In our tests that line put InSb itself at +0.47 mm/s, and not at zero. How well it ranks similar crystals hasn't been tested.", "Spin–orbit coupling is left out, which can move the gradients at and beside Sb. In our tests it moved some heavy elements' by next to nothing, and Bi's in Bi₂Se₃ by over half."], "structure": {"cell": {"a": 11.975, "b": 6.86, "c": 7.395}, "sites": [["Ag", "8b", 0.182, 0.2028, 0], ["Sb", "4a", 0, 0.2875, 0.4593], ["Se", "4a", 0, 0.3625, 0.85], ["S", "8b", 0.1624, 0.1339, 0.3295]], "relaxed_in": "r²SCAN+rVV10", "starting_structure": "a calculated one from the Alexandria database"}, "values": {"sites": {"Sb": {"isomer_shift_mm_per_s": -2.43, "quadrupole_coupling_mm_per_s": 1.89, "Vzz_1e21_V_per_m2": -4.32, "asymmetry": 0.43, "Vzz_axis": "at 56° to its shortest bond (to S)"}}}, "ground_state": {"method": "r²SCAN+rVV10", "program": "dft", "energy_above_hull_meV_per_atom": 119, "magnetic_order": "none"}, "notes_on_the_results": {"notes": ["By Löwdin's projections, Sb's valence shell holds 1.66 s and 2.53 p electrons, of which the p orbital along the axis of Vzz holds 0.90 electrons, and the two across it 0.81 each on average. These counts move charge from anions to cations, so they compare only between sites with like neighbours, and to about 0.03 electron. In our tests an imbalance of under 0.2 electron followed the gradient poorly. In a few test crystals an s electron was worth about −19 mm/s of shift, and a p electron +1."]}, "run_times": {"this_property": ["r²SCAN+rVV10 single point with electric field gradients, 2 runs (12 atoms): 20 s (300 k-points) and 33 s (672 k-points) on 16 vCPUs (AMD EPYC).", "r²SCAN+rVV10 single point (12 atoms, 300 k-points): 30 s on 16 vCPUs (AMD EPYC).", "Together these used 22 vCPU-minutes."]}}